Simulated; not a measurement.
{"formula": "WFe4Rh", "space_group": "F-43m", "property": "electric field gradients and quadrupole couplings", "method": {"name": "r²SCAN", "program": "dft", "known_error": "In our tests on 74 crystals, none a known magnet or with a U, 83 quadrupole couplings lay typically 10% from the measured ones, but small ones can be far off, and in four salts with nearly degenerate d orbitals Fe's Mössbauer splittings were mostly 1.6 to 3 times too large."}, "notes": ["The gradients are for atoms at rest. Vzz is the tensor's principal value of largest size.", "Spin–orbit coupling is left out, which can move the gradients at and beside W. In our tests it moved some heavy elements' by next to nothing, and Bi's in Bi₂Se₃ by over half.", "The gradients are those of the magnetic state, whose order, uneven filling of the orbitals or slight distortion can give a site a gradient or an asymmetry that the structure's symmetry forbids. Where it makes a site's atoms differ, the largest is given.", "The remaining notes are on the crystal's structure and ground state.", "r²SCAN puts the magnetic metals Cr, Fe and Co too low in energy beside many of their compounds, so one that has been made can seem unstable, most of all where that element is among its competing phases.", "The magnetic orders were compared without spin–orbit coupling, which is strong on W, and can change which is lowest.", "r²SCAN can give a metal moments that are too large, or that the real one lacks, and can choose the wrong order."], "structure": {"cell": {"a": 6.691}, "sites": [["W", "4a", 0, 0, 0], ["Fe", "16e", 0.6256, 0.6256, 0.6256], ["Rh", "4c", 0.25, 0.25, 0.25]], "relaxed_in": "r²SCAN", "starting_structure": "a calculated one from the Alexandria database"}, "values": {"sites": {"W": {"Vzz_1e21_V_per_m2": 0.0}, "Fe": {"Vzz_1e21_V_per_m2": -5.09, "asymmetry": 0.0, "Vzz_axis": "along ⟨111⟩"}, "Rh": {"Vzz_1e21_V_per_m2": 0.0}}}, "ground_state": {"method": "r²SCAN", "program": "dft", "energy_above_hull_meV_per_atom": 179, "magnetic_order": "ferrimagnetic"}, "notes_on_the_results": {"notes": ["Among the atoms of Fe, Vzz lies along 4 different directions.", "By Löwdin's projections, Fe's d orbitals hold 6.77 electrons, and dxy + dx²−y² − (dxz + dyz)/2 − dz² is −0.12, with z along the axis of Vzz. These counts move charge from anions to cations, so they compare only between sites with like neighbours, and to about 0.03 electron. A positive imbalance makes Vzz more positive, but uneven p orbitals, which aren't counted, often outweigh it."]}, "run_times": {"this_property": ["r²SCAN single point with electric field gradients, 2 runs (6 atoms, spin-polarised): 79 s (14×14×14 k-mesh) and 2.5 min (17×17×17 k-mesh) on 4 vCPUs (AMD EPYC).", "r²SCAN single point (6 atoms, 11×11×11 k-mesh, spin-polarised): 48 s on 4 vCPUs (AMD EPYC).", "Together these used 19 vCPU-minutes."]}}